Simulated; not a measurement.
{"formula": "Rb3PmHo2Se6", "space_group": "C2/m", "property": "relaxed structure and formation energy", "method": {"name": "r²SCAN+rVV10", "program": "our DFT code"}, "notes": ["A learned potential took the relaxation's first steps, and DFT finished it. No distortion of lower symmetry was looked for, except any that an order of spins or orbitals brings, so the crystal may be unstable against one.", "The hull is built from a list of measured and predicted phases of these elements, in the same method. Most of those were relaxed by a learned potential and then loosely by DFT, which in a few left the potential's cell as it was.", "The density takes Pm's mass number as 145.", "A label such as Rb1 counts that element's sites, in the structure's order.", "The formation energy is relative to bcc Rb, double hcp Pm, hcp Ho (taken without spin, though weak 5d moments would lower that metal by about 20 meV per atom in r²SCAN with 4f frozen) and trigonal Se.", "Our list of phases has no other structure of this formula, so none was compared.", "Pm and Ho are calculated as trivalent, with their 4f electrons held in the core, so those moments and levels are left out. Their PAW files are pslibrary's, regenerated with an added f projector that was set by agreement with VASP.", "Holding 4f in the core leaves false steps in formation energy from one lanthanide to the next. The energy above the hull mostly cancels these steps. A frozen 4f shell overstates the lanthanides' contraction. In our r²SCAN tests against measured cells, insulators' volumes were typically 2% too large with Pr or Nd and 1 to 2% too small with Dy to Tm, against 0.5% too large with Y, La or Lu.", "Promethium has no stable isotope, so this crystal is radioactive.", "The gap in r²SCAN+rVV10 is usually too narrow, but the 4f levels that are left out, above all Pr's and Tb's, can really lie inside a wide gap, and make the real one narrower still."], "values": {"formation_energy_eV_per_atom": -2.033, "energy_above_hull_meV_per_atom": 2, "band_gap_eV": 2.21, "gap_is_direct": false, "least_direct_gap_eV": 2.67, "density_g_per_cm3": 5.49, "volume_Å3_per_atom": 30.37, "magnetic_order_without_4f_moments": "none", "dimensions_of_bonding": 3, "is_polar": false, "nearest_neighbours_Å": {"Ho–Se": 2.87, "Pm–Se": 2.94, "Rb–Se": 3.37}, "neighbours": {"Rb1": "6 Se (2 at 3.37 and 4 at 3.42 Å) [RbSe₆ octahedron, angles 76 to 104°]", "Rb2": "6 Se (2 at 3.38, 2 at 3.41 and 2 at 3.43 Å) [RbSe₆ octahedron, angles 75 to 105°]", "Pm": "6 Se at 2.94 Å [PmSe₆ octahedron, angles 86 to 94°]", "Ho": "6 Se at 2.87 Å [HoSe₆ octahedron, angles 85 to 93°]", "Se1": "2 Ho at 2.87 Å, 1 Pm at 2.94 Å and 3 Rb (1 at 3.37 and 2 at 3.41 Å)", "Se2": "2 Ho at 2.87 Å, 1 Pm at 2.94 Å and 3 Rb (1 at 3.38, 1 at 3.42 and 1 at 3.43 Å)"}, "lowest_mixture_of_other_formulas": [{"formula": "RbHoSe2", "space_group": "R-3m", "share_of_atoms": 0.667, "formation_energy_eV_per_atom": -2.038, "structure_is_from": "the Materials Project"}, {"formula": "RbPmSe2", "space_group": "R-3m", "share_of_atoms": 0.333, "formation_energy_eV_per_atom": -2.03, "structure_is_by_analogy": true}], "energy_above_that_mixture_meV_per_atom": 2}, "structure": {"cell": {"a": 7.299, "b": 12.643, "c": 8.265, "beta": 107.13}, "sites": [["Rb", "2a", 0, 0, 0], ["Rb", "4g", 0, 0.3353, 0], ["Pm", "2d", 0, 0.5, 0.5], ["Ho", "4h", 0, 0.1669, 0.5], ["Se", "4i", 0.2247, 0, 0.6978], ["Se", "8j", 0.2368, 0.3294, 0.6986]], "relaxed_in": "r²SCAN+rVV10", "before_relaxation": {"source": "a calculated one from the Alexandria database", "space_group": "C2/m", "cell": {"a": 7.389, "b": 12.801, "c": 8.372, "beta": 107.11}, "sites": [["Rb", "2a", 0, 0, 0], ["Rb", "4g", 0, 0.3347, 0], ["Pm", "2d", 0, 0.5, 0.5], ["Ho", "4h", 0, 0.1668, 0.5], ["Se", "4i", 0.2248, 0, 0.6961], ["Se", "8j", 0.2358, 0.3297, 0.6965]]}}, "notes_on_the_results": {"notes": ["Through its 6 Se, Pm shares edges with 6 Ho. Through its 6 Se, Ho shares edges with 3 Pm and 3 Ho. That count leaves out Rb.", "No moments survive from a start with parallel spins.", "The band gap is indirect, from Γ to the zone-boundary point k = (0, 1, 0). The least direct gap lies at a point near k = (0.5, 0.39, −0.47). Here k is in the reciprocal axes of the conventional cell."], "on_the_method": {"known_error": "On compounds with a large volume per atom in our tests, it missed measured formation enthalpies by 0.06 eV per atom and volumes by 1.7% on average. Its competing phases and elements may have used any of our builds. Put on one zero, their energies agreed within 0.13 meV per atom in nine of ten, but about one magnetic run in fifty ended in another state."}}, "run_times": {"relaxation_and_ground_state": ["The learned potential PET-OMat, first guess at the structure, which DFT may not use (12 atoms): 9 s on 4 vCPUs (AMD EPYC).", "Our DFT code, r²SCAN+rVV10 single point (12 atoms, 30 k-points, spin-polarised): 29 s on 4 vCPUs (Intel Xeon).", "Our DFT code, r²SCAN+rVV10 single point (12 atoms, 108 k-points): 11 s on 16 vCPUs (Intel Xeon).", "Our DFT code, r²SCAN+rVV10 relaxation (12 atoms, 30 k-points, 5 steps): 10 s on 16 vCPUs (Intel Xeon).", "Our DFT code, r²SCAN+rVV10 single point with band energies, 3 runs (12 atoms, 30 k-points): from 8 s (bands at 36 k-points) to 42 s (bands at 77 k-points) on 16 vCPUs (Intel Xeon), summing to 68 s.", "Together these used 26 vCPU-minutes."]}}